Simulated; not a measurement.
{"formula": "HfTi2Ge", "space_group": "Cmcm", "property": "orbital make-up of the electronic states", "method": {"name": "r²SCAN, with Löwdin's projections of the states", "program": "our DFT code", "known_error": "In our tests on 61 crystals, our DFT code and VASP agreed within 0.05 eV on a centre and 1 point on a share nine times in ten, but another choice of orbitals often changes a share by 10 to 60% of itself, and typically moves a centre by 0.1 eV, or by 0.3 for an early metal's d and 0.7 for a metal's p."}, "notes": ["Our DFT code projects the states on free atoms' orbitals, made orthogonal by Löwdin's method, and our own script averages over energy, so counts and shares are approximate.", "A shell's centre is the mean energy of the middle 80% of its filled states, over all its element's atoms, and its marks are the means around their 10% and 90% points. Its count includes its share of the bonds, so a formally empty shell has one too.", "Energies are from the Fermi level, and states are counted down to −17 eV. A shell may have gaps between its marks, so its centre is a mean and needn't be a level. Weight in a distant band can pull a mark far out, and the centre too.", "Densities of states are of both spins, and are converged to about 5%, except beside narrow peaks and in dips. Those at the Fermi level are averaged over about 0.1 eV, so beside a steep edge they take in its tail.", "The rest of the states lies in shells that aren't named, such as most elements' outer s, or in no orbital, as between the atoms. Most metals' empty p shells aren't projected on, so their neighbours' counts and shares take in part of that weight.", "These states are calculated without spin–orbit coupling, which would split Hf 5d."], "caution": "The crystal's structure or ground state is in some doubt; see the notes after the results.", "structure": {"cell": {"a": 3.831, "b": 19.346, "c": 3.819}, "sites": [["Hf", "4c", 0, 0.1966, 0.25], ["Ti", "4c", 0, 0.5574, 0.25], ["Ti", "4c", 0, 0.941, 0.25], ["Ge", "4c", 0, 0.3397, 0.25]], "relaxed_in": "r²SCAN", "starting_structure": "a calculated one from the Alexandria database"}, "values": {"filled_shells": {"Hf 5d": {"electrons_per_atom": 3.1, "centre_eV": -1.95, "lower_mark_eV": -6.3, "upper_mark_eV": -0.4}, "Ti 3d": {"electrons_per_atom": 2.9, "centre_eV": -1.22, "lower_mark_eV": -2.9, "upper_mark_eV": -0.3}, "Ge 4s": {"electrons_per_atom": 1.3, "centre_eV": -9.12, "lower_mark_eV": -10.0, "upper_mark_eV": -6.3}, "Ge 4p": {"electrons_per_atom": 3.2, "centre_eV": -2.94, "lower_mark_eV": -4.8, "upper_mark_eV": -1.3}}, "states_at_the_fermi_level_per_eV_per_atom": 0.69, "mean_states_per_eV_per_atom_in_ranges_from_the_fermi_level": {"−1.5 to 0 eV": 1.03, "−0.3 to 0 eV": 0.9, "0 to 0.3 eV": 0.51, "0 to 1.5 eV": 0.69}, "shares_at_the_fermi_level_percent": {"Ti 3d": 62, "Hf 5d": 25, "Ge 4p": 4, "the rest": 9}, "states_at_the_fermi_level_per_eV_per_atom_of_its_element": {"Hf 5d": 0.69, "Ti 3d": 0.86, "Ge 4s": 0.007, "Ge 4p": 0.12}}, "ground_state": {"method": "r²SCAN", "program": "our DFT code", "energy_above_hull_meV_per_atom": 4, "magnetic_order": "antiferromagnetic"}, "notes_on_the_results": {"notes": ["Within 1.5 eV of the Fermi level the density of states, per eV and atom and averaged over about 0.1 eV, is highest (1.28) at −1.00 eV. It stays above half of that from −2.18 to +0.03 eV, which reaches beyond those 1.5 eV. Within 1.5 eV of the Fermi level it is lowest (0.37) at +0.40 eV.", "The remaining notes are on the crystal's structure and ground state.", "Only some starts reach its moments, and DFT often gives such a metal moments that the real one lacks, so this one's may not be real."]}, "run_times": {"this_property": ["Our DFT code, r²SCAN single point with density of states (16 atoms, 243 k-points, 1,156-point k-mesh for the density of states, spin-polarised): 2.5 min on 16 vCPUs (AMD EPYC)."]}}